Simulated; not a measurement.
{"reaction": "[VO(H₃SiO₄)(OH)(H₂O)₃]⁺ + H₄SiO₄ ⇌ [VO(H₃SiO₄)₂(H₂O)₃]⁺ + H₂O", "what": "Exchange of hydroxide, oxide or water for H₄SiO₄, to give V(V) with 2 × silicate, at a net charge of +1", "ligand": {"name": "silicate", "as_a_neutral_molecule": "H₄SiO₄", "SMILES_without_its_movable_protons,_and_with_its_donors_numbered": "[O-:1][Si]([O-:2])([O-:3])[O-:4]"}, "about": "An equilibrium in water at 25 °C and infinite dilution, of the sort that decides what wet etches, cleans and polishes dissolve and keep in solution. A complex here has one central atom, and is given in its lowest form found, with whatever number of bound waters that has. Ions and ligands are crossed to fill series, so many of these species would really precipitate, polymerise or react further, or form too slowly to be seen, and none of that is considered.", "series": ["Exchange of hydroxide, oxide or water for H₄SiO₄, to give M(V) with 2 × silicate, at a net charge of +1", "Exchange of hydroxide, oxide or water for L, with a charge of 0, to give V(V) with 2 × L, at a net charge of +1", "Exchange of hydroxide, oxide or water for H₄SiO₄, to give V(V) with n × silicate, at a net charge of +1", "Exchange of hydroxide, oxide or water for H₄SiO₄, to give V(V) with 2 × silicate, at a net charge of q"], "method": {"solvent": "There are two models of the water, both inside a continuum. The fuller one gives each solute 12 explicit outer waters, beyond any that are bound to its centre. The other has no outer waters. The continuum has no hydrogen bonds, and hydrates small or highly charged ions too weakly, so without outer waters a reaction that neutralises charge is often too favourable by many powers of ten.", "structures": "The learned potential OrbMol-v2, with a cheap continuum and corrections from DFT, searched the number of bound waters, the donors, the protons' places, the shape and the conformation. The lowest forms were then relaxed in B3LYP-D4 by PySCF, in C-PCM water with SMD's radii, with def2-SVP on H to F, def2-TZVP on heavier atoms (less the main groups' f functions), and diffuse functions on N, chalcogens and halogens. They were ranked by their free energy in ωB97M-V, the main method, less 8 kJ/mol for each bound water, which is our estimate of its gain from outer waters. The lowest was given outer waters, as were any close second and any likely form with one or two more bound waters, which may last only among outer ones. The lowest of those was then taken, by that method and the potential's vibrations, or by DFT's own where those were in doubt. It's used in every method. The model with no outer waters uses the form from which that cluster was begun, which needn't be its own lowest. Except under its clusters, a species is described below as it is with no outer waters.", "outer_waters": "The learned potential searched about 250 arrangements of the outer waters on that form, and B3LYP-D4 relaxed the whole of the likeliest cluster in which the solute keeps its protons and ligands. Its vibrations are from one-sided differences of DFT's forces, less the potential's estimate of their anharmonic error. A solute X has the chemical potential of X(H₂O)₁₂, less that of (H₂O)₁₂ at a twelfth of the liquid's concentration. One minimum so stands for the liquid's many arrangements. Bound waters may come off as it relaxes, which leaves more than 12 outer ones, and those further ones are subtracted at water's own chemical potential. The solute's conformation isn't searched again among the waters, so it may keep an inner hydrogen bond that they would really open. A free ligand, or an ion with only water's ligands, usually has the mean of two or three independent searches. Any CCSD(T) value with outer waters is ωB97M-V's, plus what CCSD(T) changes in the reaction without them, in which each proton is for this counted as H₃O⁺ less H₂O. There is none if a species has another form among the waters.", "free_energies": "All methods share the terms for nuclear motion: a rigid rotor with B3LYP-D4's unscaled harmonic vibrations, from differences of its forces, with Grimme's free-rotor entropy for modes under about 100 cm⁻¹. Small imaginary wavenumbers, which waters' nearly free turns often give, count as real. The terms include the spin's multiplicity and the symmetry number, which for a complex and its clusters is that of its donors on the nearest ideal polyhedron, halved if it's chiral and its ligand isn't. A linear complex has the whole molecule's, if that is larger. Other forms, conformers and orbital degeneracy aren't counted. Solutes are at 1 mol/L, and water is the pure liquid.", "stand_ins": "So it searched again, with a closed-shell element standing in for the centre, for the outer waters of [VO(H₃SiO₄)(OH)(H₂O)₃]⁺, and for the outer waters of [VO(H₃SiO₄)₂(H₂O)₃]⁺. DFT relaxed both results with the real element, and the second was taken if it was clearly lower or a new form.", "energies": "Final energies are single points by PySCF, in the def2-TZVPD basis with density fitting, in SMD's continuum of water at 25 °C, with SMD18's radii for Br and I and at least 2 Å for each metal. Elements past Kr have def2's scalar-relativistic core potentials, and there is no other relativity, no spin–orbit coupling and no counterpoise correction. The second continuum is C-PCM, with 1.2 times the van der Waals radii (1.32 Å for H, and at least 2.4 Å for metals) and no surface tensions. The values in a vacuum are on the same structures. There most ions with two or more negative charges don't bind their last electrons, which only the basis holds in.", "water": "With outer waters, a water molecule's chemical potential is the step from (H₂O)₁₂ to (H₂O)₁₃, by the means of about 16 searches of each. Without them, it's that of one molecule in the continuum, at 55.34 mol/L.", "properties": "Charges, spins and Wiberg's bond orders are of ωB97M-V's orbitals in SMD, in intrinsic atomic orbitals that are built on the free atoms' Hartree–Fock orbitals. The frontier levels are that calculation's too, where the lowest empty one is often a diffuse state, and the dipole is about the centre of mass.", "tests": "Of 464 species that were searched again with twice the starts, 13 came out over 14 kJ/mol lower with outer waters, which is 2.5 powers of ten in a constant, and 13 as much higher. The largest fall was 25 kJ/mol. Of 925 searches of outer waters on ions that had several, 1 ended over 25 kJ/mol above their middle one, or the lower of two. Such a stray is left out, but wouldn't be noticed in a complex with a ligand, which nearly always has only one. In 189 reactions with no outer waters, ωB97M-V/def2-QZVPPD was 2.9 kJ/mol from the main method on average (4.2% of their free energies' mean size). In 189 reactions with no outer waters, ωB97M-V by Psi4 was 0.9 kJ/mol from the main method on average (1.3% of their free energies' mean size).", "runs": "The runs below include those on rival forms, whose warnings needn't apply to the forms that are used."}, "results": [{"model": "with 12 outer waters", "equation": "[VO(H₃SiO₄)(OH)(H₂O)₃]⁺ + H₄SiO₄ ⇌ [VO(H₃SiO₄)₂(H₂O)₃]⁺ + H₂O", "known_error": "We found too few measured constants of this sort to check it. As a rough guide, this is the check of our binding constants. Against 553 binding constants that were measured, or follow from measured constants, ωB97M-V's values with 12 outer waters were 2.5 powers of ten off on average (50% of their mean size), with a mean error of +1.8.", "scatter": "Independent searches of one solute's outer waters scatter by about 6 kJ/mol, which here is a standard deviation of about 1.5 in the value.", "log₁₀ K of exchange": {"ωB97M-V": 0.1, "PBE0-D3(BJ)": 0.1, "r²SCAN-D4": 0.1}, "agreement": "The 3 methods agree in sign, and span 0.0. They share the structures and the model of the water, whose errors aren't in that spread."}, {"model": "with no outer waters", "equation": "[VO(H₃SiO₄)(OH)(H₂O)₃]⁺ + H₄SiO₄ ⇌ [VO(H₃SiO₄)₂(H₂O)₃]⁺ + H₂O", "known_error": "We found too few measured constants of this sort to check it. As a rough guide, this is the check of our binding constants. Against 553 binding constants that were measured, or follow from measured constants, ωB97M-V's values with no outer waters were 9.3 powers of ten off on average (185% of their mean size), with a mean error of +9.3.", "log₁₀ K of exchange": {"ωB97M-V": -0.9, "PBE0-D3(BJ)": -0.2, "r²SCAN-D4": -0.3, "LC-ωPBE-D3(BJ)": -0.5}, "agreement": "The 4 methods agree in sign, and span 0.7. They share the structures and the model of the water, whose errors aren't in that spread.", "in_another_continuum": {"ωB97M-V in C-PCM": -0.4}}], "free_energy's_parts_kJ_per_mol": {"ωB97M-V energy in a vacuum": -48.8, "ωB97M-V SMD solvation": 22.7, "B3LYP-D4 nuclear motion, with spin and symmetry": 31.3, "total with no outer waters": 5.2, "ωB97M-V change to the model with outer waters": -5.7, "total with 12 outer waters": -0.5}, "species": [{"species": "[VO(H₃SiO₄)(OH)(H₂O)₃]⁺", "spin": "singlet", "coordination_number": 6, "shape": "distorted octahedral", "opposite_each_other": ["H₂O and O", "H₂O and O of H₃SiO₄", "H₂O and OH"], "bonds_to_the_centre": [{"donor": "O of H₃SiO₄", "B3LYP-D4_lengths_Å": [1.792], "ωB97M-V_bond_orders": [0.87]}, {"donor": "O", "B3LYP-D4_lengths_Å": [1.566], "ωB97M-V_bond_orders": [2.15]}, {"donor": "OH", "B3LYP-D4_lengths_Å": [1.774], "ωB97M-V_bond_orders": [1.03]}, {"donor": "H₂O", "B3LYP-D4_lengths_Å": [2.108, 2.115, 2.342], "ωB97M-V_bond_orders": [0.3, 0.3, 0.14]}], "ωB97M-V_charges_e": {"V": 1.5, "H₃SiO₄": -0.34, "H₂O, on average": 0.16, "OH": -0.27, "O": -0.37}, "the_ligands'_movable_protons_are_on": {"O": 3}, "most_positive_proton": {"on": "O", "ωB97M-V_charge_e": 0.45, "B3LYP-D4_bond_length_Å": 0.973}, "ωB97M-V_levels_eV": {"highest filled": -11.539, "lowest empty": -1.19}, "ωB97M-V_dipole_D": 15.41, "ωB97M-V_SMD_solvation_energy_kJ_per_mol": -378.9, "B3LYP-D4_zero_point_energy_kJ_per_mol": 369.8, "symmetry_number": 0.5, "searched": {"relaxations by the learned potential": 660, "constitutions ranked by DFT": 66, "forms that DFT began to relax": 14}, "other_forms": [{"form": "[VO(H₃SiO₄)(OH)(H₂O)₂]⁺", "spin": "singlet", "shape": "square pyramidal", "donors": {"O of H₃SiO₄": 1, "OH": 1, "H₂O": 2, "O": 1}, "the_ligands'_movable_protons_are_on": {"O": 3}, "free_energy_above_it_with_no_outer_waters_kJ_per_mol": {"ωB97M-V": 13.4, "PBE0-D3(BJ)": 6.5, "r²SCAN-D4": 14.2, "LC-ωPBE-D3(BJ)": 7.8}}], "its_clusters_with_outer_waters": [{"hydrogen_bonds_given_to_the_outer_waters": 8, "hydrogen_bonds_taken_from_them": 4, "ωB97M-V_charge_on_them_e": 0.52, "B3LYP-D4_bonds_to_the_centre_Å": {"O of H₃SiO₄": [1.812], "O": [1.572], "OH": [1.765], "H₂O": [1.999, 2.187, 2.409]}, "ωB97M-V_chemical_potential_less_that_with_no_outer_waters_kJ_per_mol": -19.2}]}, {"species": "H₄SiO₄", "spin": "singlet", "the_ligands'_movable_protons_are_on": {"O": 4}, "most_positive_proton": {"on": "O", "ωB97M-V_charge_e": 0.428, "B3LYP-D4_bond_length_Å": 0.969}, "ωB97M-V_most_negative_donor's_charge_e": -0.92, "ωB97M-V_levels_eV": {"highest filled": -11.719, "lowest empty": 0.585}, "ωB97M-V_dipole_D": 0.04, "ωB97M-V_SMD_solvation_energy_kJ_per_mol": -61.8, "B3LYP-D4_zero_point_energy_kJ_per_mol": 146.7, "symmetry_number": 2, "searched": {"relaxations by the learned potential": 176, "constitutions ranked by DFT": 1, "forms that DFT began to relax": 5}, "its_clusters_with_outer_waters": [{"hydrogen_bonds_given_to_the_outer_waters": 4, "hydrogen_bonds_taken_from_them": 5, "ωB97M-V_charge_on_them_e": 0.13, "ωB97M-V_chemical_potential_less_that_with_no_outer_waters_kJ_per_mol": 3.9}, {"hydrogen_bonds_given_to_the_outer_waters": 4, "hydrogen_bonds_taken_from_them": 5, "ωB97M-V_charge_on_them_e": 0.13, "ωB97M-V_chemical_potential_less_that_with_no_outer_waters_kJ_per_mol": 3.7}, {"hydrogen_bonds_given_to_the_outer_waters": 4, "hydrogen_bonds_taken_from_them": 5, "ωB97M-V_charge_on_them_e": 0.12, "ωB97M-V_chemical_potential_less_that_with_no_outer_waters_kJ_per_mol": 6.5}]}, {"species": "[VO(H₃SiO₄)₂(H₂O)₃]⁺", "spin": "singlet", "coordination_number": 6, "shape": "distorted octahedral", "opposite_each_other": ["H₂O and O", "H₂O and O of H₃SiO₄", "H₂O and O of H₃SiO₄"], "bonds_to_the_centre": [{"donor": "O of H₃SiO₄", "B3LYP-D4_lengths_Å": [1.776, 1.786], "ωB97M-V_bond_orders": [0.93, 0.91]}, {"donor": "O", "B3LYP-D4_lengths_Å": [1.57], "ωB97M-V_bond_orders": [2.13]}, {"donor": "H₂O", "B3LYP-D4_lengths_Å": [2.083, 2.109, 2.313], "ωB97M-V_bond_orders": [0.33, 0.31, 0.16]}], "ωB97M-V_charges_e": {"V": 1.5, "H₃SiO₄, on average": -0.3, "O": -0.37, "H₂O, on average": 0.16}, "the_ligands'_movable_protons_are_on": {"O": 6}, "most_positive_proton": {"on": "O", "ωB97M-V_charge_e": 0.453, "B3LYP-D4_bond_length_Å": 0.973}, "ωB97M-V_levels_eV": {"highest filled": -11.484, "lowest empty": -1.506}, "ωB97M-V_dipole_D": 18.19, "ωB97M-V_SMD_solvation_energy_kJ_per_mol": -387.2, "B3LYP-D4_zero_point_energy_kJ_per_mol": 463.2, "symmetry_number": 1, "searched": {"relaxations by the learned potential": 308, "constitutions ranked by DFT": 32, "forms that DFT began to relax": 9}, "other_forms": [{"form": "[VO(H₃SiO₄)₂(H₂O)₂]⁺", "spin": "singlet", "shape": "square pyramidal", "donors": {"O of H₃SiO₄": 2, "O": 1, "H₂O": 2}, "the_ligands'_movable_protons_are_on": {"O": 6}, "free_energy_above_it_with_no_outer_waters_kJ_per_mol": {"ωB97M-V": 15.8, "PBE0-D3(BJ)": 7.9, "r²SCAN-D4": 16.4, "LC-ωPBE-D3(BJ)": 10.6}}], "B3LYP-D4_harmonic_wavenumbers_cm⁻¹": "44 54 74 91 108 122 125 147 150 169 179 186 194 208 216 228 240 245 252 262 267 282 300 312 322 326 333 345 354 359 372 392 397 406 427 451 494 521 552 571 613 638 689 739 763 775 786 798 845 846 862 874 900 918 922 933 968 976 1026 1077 1575 1579 1583 3472 3554 3567 3719 3761 3771 3797 3798 3806 3811 3812 3816", "B3LYP-D4_atoms_Å": "V 0.000 0.000 0.000; O -0.167 0.618 -1.657; Si 0.212 0.352 -3.231; O 1.849 0.500 -3.241; O -0.545 1.399 -4.217; O -0.305 -1.103 -3.736; O -0.579 -1.667 -0.271; Si 0.036 -3.142 -0.612; O 0.761 -3.179 -2.084; O -1.217 -4.172 -0.654; O 1.087 -3.385 0.619; O -1.183 0.694 0.763; O 1.298 1.533 0.550; O 0.908 -0.843 1.706; O 2.042 -0.740 -0.795; H -1.131 -5.035 -1.087; H 0.032 -1.904 -3.283; H 1.675 -2.849 -2.125; H -0.385 2.351 -4.124; H 1.500 -4.243 0.799; H 1.167 -1.785 1.575; H 0.888 2.410 0.647; H 2.357 -0.305 -1.614; H 2.345 0.350 -4.061; H 2.083 1.644 -0.014; H 1.688 -0.373 2.047; H 2.800 -0.816 -0.196", "its_clusters_with_outer_waters": [{"hydrogen_bonds_given_to_the_outer_waters": 9, "hydrogen_bonds_taken_from_them": 5, "ωB97M-V_charge_on_them_e": 0.59, "B3LYP-D4_bonds_to_the_centre_Å": {"O of H₃SiO₄": [1.774, 1.8], "O": [1.575], "H₂O": [2.041, 2.098, 2.4]}, "ωB97M-V_chemical_potential_less_that_with_no_outer_waters_kJ_per_mol": -29.2}], "the_first_cluster's_B3LYP-D4_atoms_Å": "V 0.000 0.000 0.000; O -0.521 0.560 -1.630; Si -0.290 0.242 -3.228; O 1.308 0.532 -3.481; O -1.217 1.239 -4.124; O -0.732 -1.267 -3.626; O -0.406 -1.713 -0.220; Si 0.165 -3.213 -0.573; O 0.503 -3.332 -2.170; O -1.039 -4.229 -0.197; O 1.485 -3.379 0.377; O -1.144 0.507 0.957; O 1.092 1.706 0.252; O 1.299 -0.711 1.487; O 2.075 -0.471 -1.111; H -0.961 -5.186 -0.454; H -0.324 -2.035 -3.163; H 1.426 -3.104 -2.485; H -1.052 2.211 -3.946; H 2.354 -3.691 -0.007; H 1.486 -1.663 1.318; H 0.558 2.448 0.671; H 2.070 0.060 -1.936; H 1.810 0.005 -4.173; H 1.468 2.092 -0.589; H 2.190 -0.271 1.479; H 2.815 -0.142 -0.557; O -0.414 3.627 1.246; H -0.852 3.274 2.062; H -0.005 4.471 1.489; O 0.600 -1.593 -6.911; H 0.086 -2.369 -6.641; H -0.039 -0.837 -6.877; O 2.936 -2.519 -2.846; H 2.890 -2.099 -3.736; H 2.822 -1.776 -2.215; O -0.627 3.732 -3.298; H -1.165 3.655 -2.472; H 0.292 3.640 -2.974; O 2.562 -1.050 -5.171; H 3.315 -0.702 -5.672; H 1.866 -1.291 -5.846; O -1.694 2.268 3.217; H -1.186 2.082 4.022; H -1.618 1.458 2.681; O -1.136 0.535 -6.829; H -0.794 1.281 -7.345; H -1.198 0.868 -5.906; O 3.728 -4.227 -0.796; H 3.679 -3.715 -1.632; H 4.554 -3.946 -0.374; O -1.998 3.056 -1.014; H -1.682 2.147 -1.168; H -1.494 3.348 -0.224; O 1.873 2.856 -2.057; H 2.736 3.298 -2.082; H 1.925 2.125 -2.709; O 3.745 0.293 0.973; H 3.944 1.228 1.140; H 4.530 -0.199 1.260; O -0.857 -6.815 -0.890; H -0.051 -7.232 -0.544; H -0.794 -6.925 -1.852"}], "run_times": ["a search by a learned potential (OrbMol-v2, with a cheap continuum), with single points by B3LYP-D4 in C-PCM water in PySCF (21 atoms): 337 s on 16 vCPUs (AMD EPYC).", "relaxation of the likeliest forms by B3LYP-D4 in C-PCM water, in PySCF, 3 runs (18 to 21 atoms): 106 to 783 s each on 8 vCPUs (AMD EPYC, Intel Xeon).", "a search by a learned potential (OrbMol-v2, with a cheap continuum), with single points and forces by B3LYP-D4 in C-PCM water in PySCF, 3 runs (21 to 30 atoms): 379 to 1,257 s each on 16 vCPUs (AMD EPYC).", "a search by a learned potential (OrbMol-v2, with a cheap continuum), with single points by B3LYP-D4 in C-PCM water in PySCF, 2 runs (3 to 9 atoms): 18 to 60 s each on 8 vCPUs (AMD EPYC).", "relaxation of the likeliest forms by B3LYP-D4 in C-PCM water, in PySCF, 2 runs (3 to 9 atoms): 17 to 154 s each on 4 vCPUs (AMD EPYC).", "vibrations by B3LYP-D4 in C-PCM water, in PySCF, 2 runs (3 to 9 atoms): 5 to 172 s each on 4 vCPUs (AMD EPYC).", "def2-TZVPD single points in PySCF, in four functionals in SMD water, and in ωB97M-V also in C-PCM and a vacuum, 11 runs (3 to 21 atoms): 11 to 1,106 s each on 4 vCPUs (AMD EPYC, Intel Xeon).", "vibrations by B3LYP-D4 in C-PCM water, in PySCF, 4 runs (18 to 27 atoms): 574 to 1,546 s each on 16 vCPUs (AMD EPYC, Intel Xeon).", "a search for forms with more bound waters by a learned potential (OrbMol-v2, with a cheap continuum), with single points by B3LYP-D4 in C-PCM water in PySCF, 2 runs (24 to 30 atoms): 57 to 124 s each on 8 vCPUs (AMD EPYC, Intel Xeon).", "a search of outer waters by a learned potential (OrbMol-v2, with a cheap continuum), 5 runs (45 to 63 atoms): 722 to 1,470 s each on 32 vCPUs (AMD EPYC, Intel Xeon).", "relaxation with outer waters by B3LYP-D4 in C-PCM water, in PySCF, 5 runs (45 to 57 atoms): 342 to 2,932 s each on 16 vCPUs (AMD EPYC, Intel Xeon).", "a search of outer waters by a learned potential (OrbMol-v2, with a cheap continuum), with a closed-shell stand-in for the centre, 2 runs (57 to 63 atoms): 925 to 1,665 s each on 32 vCPUs (AMD EPYC, Intel Xeon).", "vibrations with outer waters by B3LYP-D4 in C-PCM water, in PySCF, 10 runs (45 to 63 atoms): 1,294 to 8,368 s each on 32 vCPUs (AMD EPYC, Intel Xeon).", "def2-TZVPD single points in PySCF, in three functionals in SMD water, 2 runs (57 to 63 atoms): 1,052 to 2,498 s each on 32 vCPUs (AMD EPYC).", "def2-TZVPD single points in PySCF, in three functionals in SMD water, 3 runs (45 atoms): 561 to 586 s each on 16 vCPUs (AMD EPYC, Intel Xeon).", "relaxation of the likeliest forms by B3LYP-D4 in C-PCM water, in PySCF (27 atoms): 1,103 s on 16 vCPUs (Intel Xeon).", "def2-TZVPD single points in PySCF, in four functionals in SMD water, and in ωB97M-V also in C-PCM and a vacuum, 4 runs (24 to 27 atoms): 850 to 1,510 s each on 8 vCPUs (AMD EPYC, Intel Xeon).", "relaxation with outer waters by B3LYP-D4 in C-PCM water, in PySCF, 2 runs (63 atoms): 1,195 to 1,268 s each on 32 vCPUs (AMD EPYC, Intel Xeon)."]}